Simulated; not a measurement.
{"formula": "MnPd4PtAs", "space_group": "P4/mmm", "property": "orbital make-up of the electronic states", "method": {"name": "r²SCAN, with Löwdin's projections of the states", "program": "our DFT code", "known_error": "In our tests on 61 crystals, our DFT code and VASP agreed within 0.05 eV on a centre and 1 point on a share nine times in ten, but another choice of orbitals often changes a share by 10 to 60% of itself, and typically moves a centre by 0.1 eV, or by 0.3 for an early metal's d and 0.7 for a metal's p."}, "notes": ["Our DFT code projects the states on free atoms' orbitals, made orthogonal by Löwdin's method, and our own script averages over energy, so counts and shares are approximate.", "A shell's centre is the mean energy of the middle 80% of its filled states, over all its element's atoms, and its marks are the means around their 10% and 90% points. Its count includes its share of the bonds, so a formally empty shell has one too.", "Energies are from the Fermi level, and states are counted down to −12 eV, or −17 for As 4s and As 4p. A shell may have gaps between its marks, so its centre is a mean and needn't be a level. Weight in a distant band can pull a mark far out, and the centre too.", "Densities of states are of both spins, and are converged to about 5%, except beside narrow peaks and in dips. Those at the Fermi level are averaged over about 0.1 eV, so beside a steep edge they take in its tail.", "The rest of the states lies in shells that aren't named, such as most elements' outer s, or in no orbital, as between the atoms. Most metals' empty p shells aren't projected on, so their neighbours' counts and shares take in part of that weight.", "These states are calculated without spin–orbit coupling, which would split Pt 5d.", "The remaining notes are on the crystal's structure and ground state.", "r²SCAN can give a metal moments that are too large, or that the real one lacks, and can choose the wrong order."], "values": {"filled_shells": {"Mn 3d": {"electrons_per_atom": 5.4, "centre_eV": -2.89, "lower_mark_eV": -4.6, "upper_mark_eV": -1.1}, "Pd 4d": {"electrons_per_atom": 9.2, "centre_eV": -2.99, "lower_mark_eV": -5.1, "upper_mark_eV": -1.1}, "Pt 5d": {"electrons_per_atom": 9.2, "centre_eV": -2.74, "lower_mark_eV": -4.9, "upper_mark_eV": -0.8}, "As 4s": {"electrons_per_atom": 1.6, "centre_eV": -12.22, "lower_mark_eV": -13.0, "upper_mark_eV": -5.0}, "As 4p": {"electrons_per_atom": 3.4, "centre_eV": -4.88, "lower_mark_eV": -6.5, "upper_mark_eV": -1.1}}, "states_at_the_fermi_level_per_eV_per_atom": 0.26, "mean_states_per_eV_per_atom_in_ranges_from_the_fermi_level": {"−1.5 to 0 eV": 1.02, "−0.3 to 0 eV": 0.32, "0 to 0.3 eV": 0.25, "0 to 1.5 eV": 0.29}, "shares_at_the_fermi_level_percent": {"Pd 4d": 35, "As 4p": 16, "Pt 5d": 10, "Mn 3d": 9, "As 4s": 2, "the rest": 27}, "states_at_the_fermi_level_per_eV_per_atom_of_its_element": {"Mn 3d": 0.17, "Pd 4d": 0.16, "Pt 5d": 0.19, "As 4s": 0.045, "As 4p": 0.29}}, "structure": {"cell": {"a": 3.953, "c": 6.989}, "sites": [["Mn", "1a", 0, 0, 0], ["Pd", "4i", 0, 0.5, 0.2824], ["Pt", "1c", 0.5, 0.5, 0], ["As", "1d", 0.5, 0.5, 0.5]], "relaxed_in": "r²SCAN", "starting_structure": "a calculated one from the Open Quantum Materials Database"}, "ground_state": {"method": "r²SCAN", "program": "our DFT code", "energy_above_hull_meV_per_atom": 0, "magnetic_order": "ferromagnetic"}, "notes_on_the_results": {"notes": ["Within 1.5 eV of the Fermi level the density of states, per eV and atom and averaged over about 0.1 eV, is highest (1.75) at −1.35 eV. Within 1.5 eV of the Fermi level it is lowest (0.21) at +0.35 eV."]}, "run_times": {"this_property": ["Our DFT code, r²SCAN single point with density of states (7 atoms, 405 k-points, 2,890-point k-mesh for the density of states, spin-polarised): 27 s on 16 vCPUs (AMD EPYC)."]}}